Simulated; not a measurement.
{"formula": "ScNiAs", "space_group": "P6_3mc", "property": "electric field gradients and quadrupole couplings", "method": {"name": "r²SCAN", "program": "our DFT code", "known_error": "In our tests on 74 crystals, 83 quadrupole couplings of various elements lay typically 10% from the measured ones, and within 25% four times in five, though small ones can be far off."}, "notes": ["The gradients are for atoms at rest. Vzz is the tensor's principal value of largest size. A coupling is the size of eQVzz/h, for the isotope's tabulated quadrupole moment Q (Stone, IAEA, INDC(NDS)-0833, 2021).", "The gradient at Ni is less sure than the known error says. In our repeats of gradients over 0.3 × 10²¹ V/m² that passed our other checks, our DFT code's and VASP's sizes differed by over a quarter at 17 of 48 sites of Ni and 12 of 44 of Ir, against 4% of all others."], "caution": "Some of these results are doubtful; see the notes after them.", "structure": {"cell": {"a": 4.028, "c": 6.587}, "sites": [["Sc", "2a", 0, 0, 0], ["Ni", "2b", "1/3", "2/3", 0.1722], ["As", "2b", "1/3", "2/3", 0.7746]], "relaxed_in": "r²SCAN", "starting_structure": "a calculated one from the Open Quantum Materials Database"}, "values": {"sites": {"Sc": {"Vzz_1e21_V_per_m2": 0.57, "asymmetry": 0.0, "isotope": "45Sc", "quadrupole_coupling_size_MHz": 3.04, "highest_NQR_line_MHz": 0.652}, "Ni": {"Vzz_1e21_V_per_m2": -0.99, "asymmetry": 0.0, "isotope": "61Ni", "quadrupole_coupling_size_MHz": 3.87, "highest_NQR_line_MHz": 1.93}, "As": {"Vzz_1e21_V_per_m2": 5.28, "asymmetry": 0.0, "Vzz_axis": "along c (towards a neighbouring Ni)", "isotope": "75As", "quadrupole_coupling_size_MHz": 39.7, "highest_NQR_line_MHz": 19.9}}}, "ground_state": {"method": "r²SCAN", "program": "our DFT code", "energy_above_hull_meV_per_atom": 30, "magnetic_order": "none"}, "notes_on_the_results": {"notes": ["By Löwdin's projections, As's p orbital along the axis of Vzz holds 1.33 electrons, and the two across it 1.39 each on average. These counts move charge from anions to cations, so they compare only between sites with like neighbours, and to about 0.03 electron. In our tests an imbalance of under 0.2 electron followed the gradient poorly.", "At Sc and Ni, a coarser mesh of k-points may change the gradient by up to a quarter, or by 0.04 × 10²¹ V/m² where it is small.", "The remaining notes are on the crystal's structure and ground state.", "The crystal lies 30 meV per atom above another structure of this formula, one built by analogy with a form of ScNiP, in space group Pnma."]}, "run_times": {"this_property": ["Our DFT code, r²SCAN single point with electric field gradients, 2 runs (6 atoms): 27 s (2,560 k-points) and 55 s (5,200 k-points) on 4 vCPUs (Intel Xeon).", "Our DFT code, r²SCAN single point (6 atoms, 1,152 k-points): 22 s on 4 vCPUs (Intel Xeon).", "Together these used 6.9 vCPU-minutes."]}}